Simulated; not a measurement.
{"formula": "Ta3Nb2V", "space_group": "C2/m", "property": "orbital make-up of the electronic states", "method": {"name": "r²SCAN, with Löwdin's projections of the states", "program": "our DFT code", "known_error": "In our tests on 61 crystals, our DFT code and VASP agreed within 0.05 eV on a centre and 1 point on a share nine times in ten, but another choice of orbitals often changes a share by 10 to 60% of itself, and typically moves a centre by 0.1 eV, or by 0.3 for an early metal's d and 0.7 for a metal's p."}, "notes": ["Our DFT code projects the states on free atoms' orbitals, made orthogonal by Löwdin's method, and our own script averages over energy, so counts and shares are approximate.", "A shell's centre is the mean energy of the middle 80% of its filled states, over all its element's atoms, and its marks are the means around their 10% and 90% points. Its count includes its share of the bonds, so a formally empty shell has one too.", "Energies are from the Fermi level, and states are counted down to −17 eV. A shell may have gaps between its marks, so its centre is a mean and needn't be a level. Weight in a distant band can pull a mark far out, and the centre too.", "Densities of states are of both spins, and are converged to about 5%, except beside narrow peaks and in dips. Those at the Fermi level are averaged over about 0.1 eV, so beside a steep edge they take in its tail.", "The rest of the states lies in shells that aren't named, such as most elements' outer s, or in no orbital, as between the atoms. Most metals' empty p shells aren't projected on, so their neighbours' counts and shares take in part of that weight.", "These states are calculated without spin–orbit coupling, which would split Ta 5d.", "The remaining notes are on the crystal's structure and ground state.", "r²SCAN can give a metal moments that are too large, or that the real one lacks, and can choose the wrong order."], "values": {"filled_shells": {"Ta 5d": {"electrons_per_atom": 4.0, "centre_eV": -1.81, "lower_mark_eV": -3.7, "upper_mark_eV": -0.4}, "Nb 4d": {"electrons_per_atom": 4.3, "centre_eV": -1.76, "lower_mark_eV": -3.5, "upper_mark_eV": -0.4}, "V 3d": {"electrons_per_atom": 3.8, "centre_eV": -1.53, "lower_mark_eV": -3.1, "upper_mark_eV": -0.4}}, "states_at_the_fermi_level_per_eV_per_atom": 1.13, "mean_states_per_eV_per_atom_in_ranges_from_the_fermi_level": {"−1.5 to 0 eV": 1.4, "−0.3 to 0 eV": 1.25, "0 to 0.3 eV": 1.11, "0 to 1.5 eV": 0.67}, "shares_at_the_fermi_level_percent": {"Ta 5d": 42, "Nb 4d": 28, "V 3d": 15, "the rest": 15}, "states_at_the_fermi_level_per_eV_per_atom_of_its_element": {"Ta 5d": 0.94, "Nb 4d": 0.96, "V 3d": 1.05}}, "structure": {"cell": {"a": 16.547, "b": 3.277, "c": 9.252, "beta": 123.35}, "sites": [["Ta", "4i", 0.0842, 0, 0.2085], ["Ta", "4i", 0.2539, 0, 0.1285], ["Ta", "4i", 0.4168, 0, 0.0468], ["Nb", "4i", 0.2483, 0, 0.6235], ["Nb", "4i", 0.4202, 0, 0.5392], ["V", "4i", 0.0824, 0, 0.7101]], "relaxed_in": "r²SCAN", "starting_structure": "a calculated one from the Alexandria database"}, "ground_state": {"method": "r²SCAN", "program": "our DFT code", "energy_above_hull_meV_per_atom": 50, "magnetic_order": "antiferromagnetic"}, "notes_on_the_results": {"notes": ["Within 1.5 eV of the Fermi level the density of states, per eV and atom and averaged over about 0.1 eV, is highest (1.87) at the lower end of that range. Within 1.5 eV of the Fermi level it is lowest (0.35) at +1.00 eV."]}, "run_times": {"this_property": ["Our DFT code, r²SCAN single point with density of states (24 atoms, 150 k-points, 891-point k-mesh for the density of states, spin-polarised): 6.4 min on 16 vCPUs (AMD EPYC)."]}}